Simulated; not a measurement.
{"formula": "MgCd4Te5", "space_group": "I-4m2", "property": "Seebeck coefficient against doping and temperature", "of": {"carriers": "electrons"}, "method": {"name": "Boltzmann equation at a constant relaxation time, on r²SCAN's bands with spin–orbit coupling and without rVV10", "program": "The DFT code and BoltzTraP2 26.3.1", "known_error": "In our only tests with gaps over 1 eV in r²SCAN, on three oxides and TiCoSb, whose gaps reach 2.2 eV, it fell short of all 14 measured coefficients, typically by a third. Our checks add no k-points between the lines that a note describes, so a value can occasionally be off by several times what they show, above all where many bands cross near an edge, as in a supercell."}, "notes": ["Each mass is that of one parabolic band with as many electrons and the same conductivity or Seebeck coefficient.", "The values without an axis are for grains of all orientations side by side.", "While one sign of carrier conducts, the coefficient depends on how the relaxation time changes with energy, and not on its length. The second set of values has scattering in proportion to the density of states, which in doped crystals missed measurements by more, nearly always falling short, and sometimes had the wrong sign.", "The highest power factor is sought among the dopings of 10¹⁷ to 10²¹ per cm³ that give the coefficient the carriers' own sign, and leave the Fermi level within 0.5 eV of the gap.", "Doping only moves the Fermi level in the static crystal's bands, which is crude at 10²¹ per cm³. Phonon drag and polarons are left out, and whether the crystal can be so doped or so heated isn't calculated.", "The remaining notes are on the crystal's structure and ground state.", "The gap in r²SCAN+rVV10 is typically 20 to 30% too narrow, by our tests.", "With spin–orbit coupling a gap in r²SCAN+rVV10 is usually too narrow, so it needn't be nearer the real one than the gap without."], "caution": "Some of these results are doubtful; see the notes after them.", "structure": {"cell": {"a": 4.602, "c": 32.477}, "sites": [["Mg", "2a", 0, 0, 0], ["Cd", "4e", 0, 0, 0.1997], ["Cd", "4e", 0, 0, 0.4009], ["Te", "2c", 0, 0.5, 0.25], ["Te", "4f", 0, 0.5, 0.0484], ["Te", "4f", 0, 0.5, 0.6494]], "relaxed_in": "r²SCAN+rVV10", "starting_structure": "a calculated one, made by putting other elements into a structure from the Materials Project or the Crystallography Open Database and relaxing it with the learned potential PET-OMat"}, "values": {"net_doping_per_cm3": [1e+18, 1e+19, 1e+20, 1e+21], "seebeck_coefficient_microvolt_per_K": {"300 K": [-224, -77, -21, null], "600 K": [-314, -140, -41, null], "900 K": [-372, -187, -62, null]}, "seebeck_coefficient_with_scattering_by_density_of_states_microvolt_per_K": {"300 K": [-176, -42, 1, null], "600 K": [-257, -87, 0, null], "900 K": [-308, -125, -4, null]}, "seebeck_coefficient_by_axis_microvolt_per_K": {"a": {"300 K": [-224, -77, -22, null], "600 K": [-315, -140, -46, null], "900 K": [-373, -189, -71, null]}, "c": {"300 K": [-224, -77, -18, null], "600 K": [-314, -139, -31, null], "900 K": [-369, -184, -42, null]}}, "conductivity_over_relaxation_time_1e18_per_ohm_m_s": {"300 K": [0.22, 2.0, 12, null], "600 K": [0.2, 1.8, 12, null], "900 K": [0.18, 1.7, 11, null]}, "conductivity_over_relaxation_time_by_axis_1e18_per_ohm_m_s": {"a": {"300 K": [0.23, 2.0, 13, null], "600 K": [0.2, 1.9, 12, null], "900 K": [0.19, 1.7, 12, null]}, "c": {"300 K": [0.21, 1.9, 11, null], "600 K": [0.19, 1.8, 11, null], "900 K": [0.17, 1.6, 9.8, null]}}, "undoped_seebeck_coefficient_microvolt_per_K": {"600 K": -742, "900 K": -501}, "undoped_seebeck_coefficient_with_scattering_by_density_of_states_microvolt_per_K": {"600 K": -1057, "900 K": -704}, "undoped_seebeck_coefficient_by_axis_microvolt_per_K": {"a": {"600 K": -709, "900 K": -468}, "c": {"600 K": -816, "900 K": -576}}, "undoped_conductivity_over_relaxation_time_1e18_per_ohm_m_s": {"600 K": 1.7e-05, "900 K": 0.0018}, "undoped_conductivity_over_relaxation_time_by_axis_1e18_per_ohm_m_s": {"a": {"600 K": 1.7e-05, "900 K": 0.0019}, "c": {"600 K": 1.6e-05, "900 K": 0.0016}}, "undoped_carriers_of_each_sign_per_cm3": {"600 K": 70000000000000.0, "900 K": 8300000000000000.0}, "fermi_level_above_the_conduction_band_bottom_eV": {"300 K": [0.01, 0.13, 0.47, null], "600 K": [-0.05, 0.11, 0.46, null], "900 K": [-0.14, 0.07, 0.44, null]}, "conductivity_mass_in_electron_masses": {"300 K": [0.13, 0.14, 0.23, null], "600 K": [0.14, 0.15, 0.24, null], "900 K": [0.16, 0.17, 0.25, null]}, "seebeck_mass_in_electron_masses": {"300 K": [0.12, 0.12, 0.15, null], "600 K": [0.12, 0.13, 0.15, null], "900 K": [0.13, 0.13, 0.15, null]}, "highest_power_factor_over_relaxation_time_1e10_W_per_m_K2_s": {"300 K": 1.3, "600 K": 3.6, "900 K": 6.3}, "doping_at_that_power_factor_per_cm3": {"300 K": 3e+18, "600 K": 1e+19, "900 K": 2e+19}, "seebeck_coefficient_at_that_power_factor_microvolt_per_K": {"300 K": -138, "600 K": -137, "900 K": -141}, "gap_of_these_bands_eV": 1.26}, "ground_state": {"method": "r²SCAN+rVV10", "program": "dft", "energy_above_hull_meV_per_atom": 1, "magnetic_order": "none"}, "notes_on_the_results": {"notes": ["The bands have a gap of 1.26 eV, against a gap of 1.52 eV without spin–orbit coupling.", "The sums count the calculated bands' states within 1.2 eV of the band edges, with BoltzTraP2's limit on the Fermi function's argument (fd._FD_XMAX) set to 60. For the second set, our script finds the mean squared velocity at each energy in bins of 0.005 meV, on up to eight randomly shifted k-meshes.", "BoltzTraP2 interpolated the bands from 274 k-points that symmetry leaves distinct, and misses further points near the edges by about 1 meV. The crystal's lattice planes lie up to 16.2 Å apart, so each k-point near a band edge was put on a line of 16 across the zone, at right angles to those planes. As a check, the sums were repeated with lines of half as many, and with a Fourier series that is smoother from one line to the next, each time with other random shifts. That changes the given tables of Seebeck coefficients and conductivities by 1% or less, with a coefficient's size taken as at least 86 μV/K and at most 500.", "The undoped values hang on the gap, and the coefficient above all on the assumption that electrons and holes have the same relaxation time. At 600 and 900 K they hold only for a perfect crystal, since a real one's defects can outnumber so few carriers. At 300 K so few carriers cross the gap that they aren't given.", "A null Seebeck coefficient at one doping is where the Fermi level would lie over 0.5 eV beyond the gap, which wasn't calculated."]}, "run_times": {"this_property": ["r²SCAN single point, 2 runs (10 atoms): 7 s (25 k-points) and 15 s (128 k-points) on 4 vCPUs (Intel Xeon Platinum 8488C).", "r²SCAN single point with band energies, 2 runs (10 atoms, 25 k-points): 10 s (bands at 3 k-points) and 24 s (bands at 49 k-points) on 4 vCPUs.", "r²SCAN+SOC single point with band energies, 4 runs (10 atoms, 25 k-points): from 14 s (bands at 21 k-points) to 34 s (bands at 53 k-points) on 16 vCPUs (AMD EPYC), summing to 89 s.", "r²SCAN+SOC single point with band energies (10 atoms, 25 k-points, bands at 184 k-points): 3.4 min on 16 vCPUs (Intel Xeon).", "BoltzTraP2, band interpolation and Boltzmann transport, 3 runs (10 atoms, 16 bands): from 16 s (175 irreducible k-points) to 20 s (274 irreducible k-points) on 4 vCPUs (Intel Xeon), summing to 55 s.", "Together these used 86 vCPU-minutes."]}}